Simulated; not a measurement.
{"formula": "Ca3Mg3In2", "space_group": "P-62m", "property": "optical response and colour of a metal", "method": {"name": "r²SCAN", "program": "dft", "known_error": "In our tests on 21 metals, its reflectance near 633 nm missed the measured one by 4 percentage points in the median, but by 19 to 28 in copper, TiN and AuAl₂, and in an earlier test by 38 in VN."}, "notes": ["The spectrum is that of independent particles, without local fields or spin–orbit coupling. The free electrons' damping isn't calculated, but taken as 0.1 eV. The transitions between bands are smeared by 0.1 eV, and their lifetimes, which would smooth peaks and dips, are left out.", "A reflectance is a flat surface's at normal incidence, and the colour is that of its mirror reflection in daylight. They and ε are means over polarisations. The film is free-standing and has that mean ε, and the sunlight is AM1.5G. The sphere is far smaller than the wavelength, and a value for a range is a mean over photon energy.", "These are the figures of the magnetic order that is given, and can change much with that order. The plasma energy and colour can be far off if the moments are false.", "The lowest plasmon is taken as the first energy at which ε₁ rises through zero with an ε₂ under 2, or under 5 if that zero is sharp. The strongest peak of energy loss can lie far higher. Over 8 eV ε₁ often grazes zero, so the plasmon can be many eV wide, and another zero could have counted. Its energy hasn't been tested against measurement."], "caution": "The crystal's structure or ground state is in some doubt; see the notes after the results.", "structure": {"cell": {"a": 7.879, "c": 4.399}, "sites": [["Ca", "3f", 0.4035, 0, 0], ["Mg", "3g", 0.7631, 0, 0.5], ["In", "2d", "1/3", "2/3", 0.5]], "relaxed_in": "r²SCAN", "starting_structure": "a calculated one from the Alexandria database"}, "values": {"unscreened_plasma_energy_of_free_electrons_eV": 4.37, "least_unscreened_plasma_energy_over_polarisations_eV": 3.4, "polarisation_of_plasmon_and_onset": "along c", "lowest_plasmon_eV": 10.8, "interband_onset_eV": null, "reflectance_percent": {"450 nm": 63, "550 nm": 66, "633 nm": 72, "650 nm": 73}, "permittivity_at_633_nm": {"ε1": -14, "ε2": 9.3}, "interband_ε2": {"0.5 eV": 50, "0.75 eV": 48, "1 eV": 33, "1.25 eV": 39, "1.5 eV": 23, "2 eV": 8.5, "3 eV": 6.0, "5 eV": 3.3}, "plasmonic_quality_−ε1/ε2_at_633_nm": 1.5, "colour_CIELAB": {"L*": 85, "a*": 3, "b*": 4, "C*": 5}, "sunlight_absorbed_by_an_opaque_piece_percent": 29, "daylight_through_a_10_nm_film_percent": 44, "width_of_hyperbolic_range_eV": 0.0, "absorption_of_a_small_sphere_in_water_um2_per_um3": {"400 to 700 nm": 31, "700 to 1350 nm": 4.6}, "mean_interband_ε2_from_800_to_2500_nm": 39}, "ground_state": {"method": "r²SCAN", "program": "dft", "energy_above_hull_meV_per_atom": 99, "magnetic_order": "ferromagnetic", "kind_of_order_is_decided_in_this_method": false}, "notes_on_the_results": {"notes": ["The free electrons' plasma energy is 4.37 eV (3.4 across c and 5.9 along c). The plasmon is given for light polarised along c, where the crystal conducts best. That polarisation's ε₁ first rises through zero at 2.33 eV, but with an ε₂ of 5.3 that is too damped to count as a plasmon. The lowest zero that is sharp, or has little loss, is the plasmon at 10.80 eV.", "For light polarised along c, the ε₂ of the transitions between bands is already over 1 at 0.3 eV, the lowest energy that is looked at, so no onset is given. A clear window, in which it stays under 1 just above the plasmon, is looked for only where the plasmon lies under 5 eV.", "At 633 nm, by axis, ε is −18 + 11i across c and −4.9 + 6.0i along c. Depending on the polarisation, it reflects 80% across c and 57% along c, a contrast of 23 points.", "The absorption of a small sphere of it in water has no strong, clear peak between 0.5 and 5 eV, but rises to 124 μm² per μm³ by 5 eV. The sphere's plasmon needs ε₁ near −3.5 and a small ε₂.", "From 2.33 eV to 2.60 eV, ε₁ is negative for one polarisation and positive for another, and that is the widest of several such stretches. But to count as hyperbolic it has to be larger in size than ε₂ in both, and no such range is 0.05 eV wide. Within that stretch it comes nearest at 2.44 eV, where ε is −10 + 5.0i across c and 2.3 + 7.3i along c.", "The remaining notes are on the crystal's structure and ground state.", "The magnetic order is undecided, since the lowest states are too close to rank with confidence. DFT often gives a metal weak moments that the real one lacks, so this one's may not be real."]}, "run_times": {"this_property": ["r²SCAN single point with independent-particle optics (8 atoms, 539 k-points, 126 bands, k·p interpolation between the k-points, spin-polarised): 5.3 min on 4 vCPUs (AMD EPYC)."]}}